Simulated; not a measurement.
{"formula": "BaNb2V2O11", "space_group": "R-3m", "property": "point defect", "of": {"defect": "O vacancy", "site": ["O", "9d", 0.5, 0, 0.5]}, "method": {"name": "r²SCAN supercell at one k-point, searched from several starting structures in PBEsol, relaxed in VASP, given its energies by single points in our DFT code, corrected for its size, and set against HSE06's band edges", "program": "VASP 6.6.1 for the supercells' structures, with our DFT code for their energies, our DFT code for the band edges and the permittivity, and pydefect 0.10.1 for the correction", "known_error": "Seven anion vacancies' levels were 0.6 eV from measured ones on average; formation energies were 0.5 eV off for Schottky and Frenkel pairs, nearly all in halides, and a like calculation of neutral oxygen vacancies was 0.8 eV off. All those tests but the oxygen vacancies' had VASP's energies for the supercells, and not our DFT code's. The cells weren't relaxed again in our DFT code, which would usually change the energies only slightly."}, "notes": ["In such a compound of Nb and V, HSE06's gap may be too wide as well as too narrow, and the levels' depths err with it. The edges' error also passes into the formation energies of charged states, and of those with a shallow or localised carrier.", "The remaining notes are on the crystal's structure and ground state.", "In our tests on thirteen oxides of pentavalent V, the gap in r²SCAN was from 13% narrower than the measured one to 30% wider, and more often wider."], "caution": "Some of these results are doubtful; see the notes after them.", "structure": {"cell": {"a": 5.556, "c": 28.258}, "sites": [["Ba", "3a", 0, 0, 0], ["Nb", "6c", 0, 0, 0.1306], ["V", "6c", 0, 0, 0.3982], ["O", "6c", 0, 0, 0.3402], ["O", "9d", 0.5, 0, 0.5], ["O", "18h", 0.1616, 0.8384, 0.0831]], "relaxed_in": "r²SCAN", "starting_structure": "a calculated one from the Materials Project"}, "values": {"host_band_gap_eV": 3.58, "stable_charges": [2, 1, 0], "further_charges_may_be_stable": true, "transition_levels": [{"charges": "+2/+1", "above_valence_band_eV": 3.57, "below_conduction_band_eV": 0.01, "kind": "shallow donor"}, {"charges": "+1/0", "above_valence_band_eV": 3.58, "below_conduction_band_eV": 0.0, "kind": "shallow donor"}], "formation_energy_with_fermi_level_at_valence_band_top_eV": {"+2": -4.65, "+1": null, "0": null}, "formation_energy_with_fermi_level_in_mid_gap_eV": null, "growth_for_these_energies": {"favours_the_defect": "most", "chemical_potentials_from_elements_at_0_K_eV": {"O": -2.25}, "in_equilibrium_with": ["solid BaNb₂O₆ from the Materials Project", "solid V₅O₉"]}, "opposite_growth": {"chemical_potentials_from_elements_at_0_K_eV": {"O": -1.1}, "in_equilibrium_with": ["O₂ gas at 1000 K and 1 bar"], "adds_to_formation_energy_eV": 1.15}}, "ground_state": {"method": "r²SCAN", "program": "our DFT code", "energy_above_hull_meV_per_atom": 0, "magnetic_order": "none"}, "notes_on_the_results": {"notes": ["By its imaginary polar vibration the perfect crystal would distort at 0 K, and these numbers are for the undistorted form.", "Charges from +2 to 0 were calculated, in a supercell of 48 atoms whose images lie 9.6 Å apart. There, at one mean-value k-point, away from Γ, VASP relaxed eight defect structures with PBEsol, and then, with r²SCAN, the best at each charge that the defect held. A relaxation stops, often at its first step in the second functional, once it is predicted to gain under 4 meV more in the first or 8 meV in the second, and that gain is counted. One that runs out of steps may have up to 50 meV left. The size correction (after Kumagai and Oba) uses a static permittivity taken as 14 to over 200 by axis. In our DFT code's perturbation theory with r²SCAN a polar vibration is imaginary, at 40i cm⁻¹, so the crystal has no static permittivity of its own, and that vibration is taken as real and very soft. Of the two sites on which it settled, it is on the one that is lowest at a charge of +2, by 1.66 eV in PBEsol. Its other charges were started only there, and on another site its levels may differ.", "Aligned by the mean electrostatic potential, HSE06's valence-band top lies 0.66 eV below r²SCAN's, and its conduction-band bottom 0.36 eV above r²SCAN's, whose gap is 2.57 eV with the supercell's settings. Unless it is said below, a deep level stays put while those edges move, so its depth changes by that edge's shift.", "The formation energies and levels are from single points in our DFT code with r²SCAN, at the same k-point, on the structures that VASP relaxed: the perfect cell's and the defect's at a charge of +2. The elements' energies are our DFT code's too, as the chemical potentials are. The structures, the spins, the orbitals that decide which states count and the band masses are VASP's. So are r²SCAN's own gap and band edges above.", "The level (+2/+1) is shallow: no deeper state of its electron was found by a search that began in PBEsol, and a hydrogen-like model with a calculated band mass of 1 free-electron masses binds it by under 0.01 eV. The level (+1/0) is shallow: no deeper state of its electron was found by a search that began in PBEsol, and a hydrogen-like model with a calculated band mass of 1 free-electron masses binds it by under 0.01 eV.", "At a charge of +2, its 2 nearest Nb (at first 1.90 Å away) move about 0.35 Å outwards.", "It didn't settle on every site, so a lower one may have been missed. No run was made at a negative charge, since the search stops where PBEsol shows no level of the defect's own for more electrons, so such a state isn't ruled out.", "O₂ is taken as no richer than at 1000 K and 1 bar, and all else is at 0 K. With the Fermi level near enough to the valence-band top its energy is below zero, so it would form until it had pushed the Fermi level back.", "At some charges this defect may have a lower structure than the one that is described here, on this site or another. So the values that this is likeliest to change aren't given, and the others are for the structures that were found."]}, "run_times": {"this_property": ["Our DFT code, r²SCAN single point, 3 runs: from 9 s (16 atoms, 32 k-points) to 17 s (48 atoms, 1 k-point) on 4 vCPUs, summing to 40 s.", "Our DFT code, HSE06 single point (16 atoms, 32 k-points): 33 s on 16 vCPUs (AMD EPYC).", "Our DFT code, r²SCAN single point with band energies (16 atoms, 81 k-points, bands at 4 k-points): 10 s on 4 vCPUs (AMD EPYC).", "Our DFT code, r²SCAN DFPT Γ-point phonons, permittivity and Born charges with their ground state (16 atoms, 64 k-points, further k-points of its own for the field's response): 32 s on 16 vCPUs (AMD EPYC).", "pydefect, finite-size charge corrections, 7 runs: 2 to 4 s each on 4 vCPUs (AMD EPYC), summing to 19 s.", "Its runs, timed or not, include those on the perfect crystal, and any on an element, but not those behind its hull of competing phases."]}}